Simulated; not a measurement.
{"formula": "ZnAl2SeS3", "space_group": "P1", "property": "phonon spectrum", "method": {"name": "harmonic phonons by finite displacements in r²SCAN", "program": "The DFT code for the forces and phonopy 4.13 for the dynamical matrices, with our own scripts for the force constants, their interpolation and the sums", "known_error": "In our tests of r²SCAN on insulators without moments, the highest optical frequency at Γ, without any longitudinal shift, was typically 1.3% from the measured one (91 crystals) and the entropy at 298 K 1.2% (62), with nine in ten within about 6 and 4%, but one soft polar mode was 30% too low. Those tests had phonopy's usual interpolation, and not this one, which hasn't been tested against measurement. It's least sure for the softest sound waves, which it can make too stiff or too soft, and so for the displacements, above all in layers, chains or molecules."}, "notes": ["The force constants are from frozen waves at 8 distinct wavevectors, on a superlattice that is at least 10 Å across.", "The LO–TO splitting is from Born charges and ε∞ found by perturbation theory with r²SCAN.", "The optical frequencies at Γ are without the shift of the longitudinal modes.", "The sums over the modes are given whether or not the crystal survives to each temperature, and leave out anharmonicity and thermal expansion.", "An instability between the calculated wavevectors could be missed, as could a weak one to a uniform strain.", "The Debye temperature is that of a Debye spectrum with the same mean frequency, and can lie far from the usual one, which rests on the sound waves.", "Wavevectors q are in the reciprocal axes of the conventional cell.", "The remaining notes are on the crystal's structure and ground state.", "The gap in r²SCAN is typically 20 to 30% too narrow, by our tests."], "structure": {"cell": {"a": 5.372, "b": 5.39, "c": 6.426, "alpha": 113.88, "beta": 114.01, "gamma": 90.69}, "sites": [["Zn", "1a", 0, 0, 0], ["Al", "1a", 0.5086, 0.491, 0.0001], ["Al", "1a", 0.7641, 0.2562, 0.5094], ["Se", "1a", 0.3849, 0.8654, 0.2738], ["S", "1a", 0.1333, 0.1308, 0.7469], ["S", "1a", 0.6261, 0.6108, 0.747], ["S", "1a", 0.875, 0.3784, 0.2555]], "relaxed_in": "r²SCAN", "starting_structure": "a calculated one from the Open Quantum Materials Database"}, "values": {"has_imaginary_modes": false, "highest_frequency_cm-1": 495, "optical_frequencies_at_gamma_cm-1": [102, 116, 122, 162, 172, 192, 209, 221, 266, 283, 308, 314, 390, 393, 420, 434, 437, 440], "highest_longitudinal_frequency_at_gamma_cm-1": 495, "frequencies_at_zone_boundary_cm-1": {"q = (0, 1/2, 1/2)": [64, 88, 95, 100, 118, 139, 156, 166, 188, 200, 241, 256, 258, 303, 313, 387, 395, 429, 439, 455, 471], "q = (1/2, 0, 1/2)": [64, 87, 103, 107, 119, 127, 143, 174, 186, 203, 232, 245, 284, 301, 313, 383, 401, 427, 437, 454, 473], "q = (1/2, 1/2, 0)": [68, 73, 86, 92, 112, 126, 130, 155, 206, 210, 245, 253, 272, 306, 323, 380, 413, 431, 438, 449, 454], "q = (0, 1/2, 0)": [68, 92, 97, 106, 117, 119, 151, 161, 197, 198, 228, 250, 284, 309, 316, 375, 419, 426, 431, 441, 474], "q = (1/2, 1/2, 1/2)": [69, 77, 83, 84, 103, 126, 140, 169, 190, 205, 242, 258, 287, 306, 313, 377, 414, 426, 439, 452, 457], "q = (1/2, 0, 0)": [69, 87, 95, 104, 118, 130, 153, 163, 192, 198, 233, 256, 274, 293, 321, 376, 413, 431, 439, 451, 464], "q = (0, 0, 1/2)": [77, 84, 96, 100, 114, 129, 149, 152, 173, 199, 233, 264, 266, 302, 320, 375, 419, 433, 455, 462, 470]}, "dispersion_cm-1": {"(ζ, 0, 0)": {"ζ = 0": [0, 0, 0, 103, 116, 123, 164, 173, 193, 210, 226, 270, 283, 309, 314, 392, 396, 430, 435, 438, 483], "ζ = 1/8*": [24, 32, 42, 104, 116, 122, 162, 171, 191, 210, 227, 268, 283, 305, 316, 387, 401, 429, 436, 439, 481], "ζ = 1/4*": [47, 61, 77, 104, 115, 124, 157, 167, 187, 208, 230, 265, 280, 298, 319, 382, 407, 429, 437, 445, 475], "ζ = 3/8*": [63, 80, 93, 103, 119, 126, 154, 164, 188, 203, 232, 259, 276, 294, 320, 378, 411, 430, 438, 449, 468], "ζ = 1/2": [69, 87, 95, 104, 118, 130, 153, 163, 192, 198, 233, 256, 274, 293, 321, 376, 413, 431, 439, 451, 464]}, "(0, ζ, 0)": {"ζ = 0": [0, 0, 0, 103, 118, 122, 162, 172, 193, 212, 221, 268, 284, 310, 322, 390, 407, 428, 435, 439, 472], "ζ = 1/8*": [24, 32, 42, 103, 117, 122, 160, 169, 194, 210, 222, 267, 284, 308, 322, 387, 409, 428, 435, 438, 473], "ζ = 1/4*": [46, 61, 78, 102, 114, 122, 154, 165, 196, 205, 224, 262, 285, 306, 321, 381, 414, 428, 433, 439, 473], "ζ = 3/8*": [62, 83, 97, 103, 113, 122, 150, 163, 197, 200, 226, 255, 285, 307, 319, 377, 418, 427, 431, 440, 474], "ζ = 1/2": [68, 92, 97, 106, 117, 119, 151, 161, 197, 198, 228, 250, 284, 309, 316, 375, 419, 426, 431, 441, 474]}, "(0, 0, ζ)": {"ζ = 0": [0, 0, 0, 102, 116, 122, 162, 173, 195, 210, 225, 266, 284, 312, 319, 390, 405, 421, 435, 439, 484], "ζ = 1/8*": [27, 27, 39, 102, 115, 121, 159, 171, 192, 208, 227, 266, 283, 307, 321, 387, 409, 422, 439, 441, 483], "ζ = 1/4*": [52, 52, 73, 103, 114, 121, 152, 164, 185, 206, 231, 266, 278, 302, 322, 381, 415, 425, 446, 448, 479], "ζ = 3/8*": [70, 73, 92, 102, 113, 127, 147, 155, 177, 202, 232, 265, 270, 301, 321, 377, 418, 430, 452, 457, 474], "ζ = 1/2": [77, 84, 96, 100, 114, 129, 149, 152, 173, 199, 233, 264, 266, 302, 320, 375, 419, 433, 455, 462, 470]}}, "density_of_states": {"bin_width_cm-1": 25, "percent_of_modes": [0, 1, 5, 9, 10, 5, 7, 5, 5, 5, 6, 4, 8, 0, 0, 5, 5, 12, 6, 1]}, "mean_frequency_cm-1": 250, "mean_frequency_by_element_cm-1": {"Zn": 144, "Al": 329, "Se": 157, "S": 263}, "debye_temperature_of_the_mean_frequency_K": 479, "widest_gap_cm-1": 47, "branch_groups": [{"branches": 10, "range_cm-1": [0, 214], "kinetic_energy_percent": {"S": 35, "Se": 24, "Zn": 24, "Al": 17}}, {"branches": 5, "range_cm-1": [221, 326], "kinetic_energy_percent": {"S": 66, "Al": 14, "Zn": 12}}, {"branches": 6, "range_cm-1": [373, 495], "kinetic_energy_percent": {"Al": 60, "S": 38}}], "zero_point_energy_meV_per_atom": 46.4, "vibrational_free_energy_meV_per_atom": {"50 K": 46, "100 K": 43, "200 K": 30, "298 K": 7, "600 K": -104, "1000 K": -308}, "vibrational_entropy_J_per_K_mol_atoms": {"50 K": 2.4, "100 K": 7.9, "200 K": 18.4, "298 K": 26.5, "600 K": 42.6, "1000 K": 55.0}, "isochoric_heat_capacity_J_per_K_mol_atoms": {"50 K": 5.0, "100 K": 11.4, "200 K": 18.7, "298 K": 21.6, "600 K": 24.0, "1000 K": 24.6}, "isochoric_specific_heat_at_298_K_J_per_g_K": 0.514, "mean_on_site_force_constant_N_per_m": {"Zn": 103, "Al": 201, "Se": 149, "S": 158}, "rms_displacement_along_one_axis_at_298_K_Å": {"Zn": 0.107, "Al": 0.093, "Se": 0.094, "S": 0.096}, "rms_displacement_along_one_axis_at_0_K_Å": {"Zn": 0.048, "Al": 0.052, "Se": 0.043, "S": 0.052}, "rms_displacement_by_axis_at_298_K_Å": {"Zn": {"a": 0.105, "b": 0.104, "c": 0.107}, "Al": {"a": 0.094, "b": 0.095, "c": 0.09}, "Se": {"a": 0.093, "b": 0.095, "c": 0.101}, "S": {"a": 0.096, "b": 0.096, "c": 0.091}}}, "ground_state": {"method": "r²SCAN", "program": "dft", "energy_above_hull_meV_per_atom": 8, "magnetic_order": "none"}, "notes_on_the_results": {"notes": ["For the interpolation, each force constant, apart from the dipoles' part, which is summed by Ewald's method, is shared among its pair's periodic images, with weights that fall as the seventh power of their distance, and the shares are then adjusted to meet Born and Huang's conditions of rotational invariance and zero stress. That leaves the modes at the superlattice's own wavevectors as they were calculated.", "The zone's boundary is listed only where a wave doubles the cell. The softest mode there has 33% of its kinetic energy on Se, 28% on Zn, 23% on S and 16% on Al.", "The dispersion's lines are in the reciprocal axes of the conventional cell, and run from Γ up to the wave that doubles the primitive cell. A point with * is interpolated, which is least sure for the lowest branches, and can make a real mode imaginary, or an imaginary one real. At ζ = 0 the longitudinal modes have their shift for that direction."]}, "run_times": {"this_property": ["r²SCAN single point, 190 runs: from 14 s (7 atoms, 144 k-points) to 52 s (14 atoms, 72 k-points) on 4 vCPUs (AMD EPYC), summing to 94 min.", "r²SCAN DFPT permittivity and Born charges with their ground state (7 atoms, 72 k-points, further k-points of its own for the field's response): 15 s on 16 vCPUs (AMD EPYC).", "phonopy, phonon spectrum and thermal properties from given force constants (7 atoms): 3 s on 4 vCPUs (AMD EPYC).", "phonopy, phonon spectrum and thermal properties from given force constants (7 atoms): 16 s on 1 vCPU (Intel Xeon).", "phonopy, phonon density of states from given force constants (7 atoms): 7 s on 1 vCPU (Intel Xeon).", "phonopy, phonon dispersion from given force constants (7 atoms): 1 s on 1 vCPU (Intel Xeon).", "Together these used 6.3 vCPU-hours."]}}